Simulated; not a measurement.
{"film": "amorphous In–Ga–Zn oxide (In:Ga:Zn = 10:1:1)", "defect": "one added H", "series": "Added H atoms in amorphous In–Ga–Zn oxide (In:Ga:Zn = 10:1:1), from site to site", "method": "Plane-wave PAW DFT in our DFT code, at the one k-point (¼, ¼, ¼) and at the film's own fixed lattice. r²SCAN found the structures, with the middle of a smooth cutoff at 330 eV in the searches and then at 540 eV. HSE06, DD-PBE0 and HISS are single points at those structures, at 510 eV. DD-PBE0 has 1/ε∞ = 0.25 of exact exchange, by the film's calculated ε∞, and HISS is a double range-separated hybrid. An even number of electrons was relaxed without spin, and then tested for a lower magnetic state in r²SCAN, but in the hybrids only at saddles with a narrow gap. \"HSE06, relaxed\" is no single point, but has each structure converged again in HSE06. At each charge DFT relaxed starting structures about the site, and for a full shell that stayed there a learned potential proposed more. The lowest form at the site was taken, which needn't be the lowest in the cell. Where hops were searched, it then settled, step by step, into any lower minimum that it reaches with its electrons kept, either over less than 0.2 eV or, if that minimum is no hop away, by a way no higher than its lowest hop. Values are for the settled form unless they say otherwise. H was searched throughout one sphere, of radius 3.5 Å about an O, so its forms lie at different places. At +1 it's a hydroxyl. At −1 it was searched as H⁻ on metal, and separately as a hydroxyl beside two electrons that metals trap within 4.2 Å of the H, and a level takes the lower of those in each method unless it says otherwise. That second search mostly began by drawing two metals together as the O between them made way. It had no learned potential, hops or settling, so how fast its form arises is unknown, and charge 0 wasn't started from it. A formation energy has the Fermi level at the conduction edge, counts O from ½O₂ and H from ½H₂ at rest, and has Kumagai and Oba's correction for a charge's images. A level (q/q′) is the Fermi level at which those charges tie. Levels are counted from the same method's conduction edge in the perfect cell, with its atoms at rest, so a negative one is in the gap and a positive one in the band. That edge is at Γ, from a 2×2×2 mesh. Electrons that spread over more than a quarter of the atoms are the band's, and give no value. Atoms' shares and charges, lengths and harmonic wavenumbers are r²SCAN's. A free energy adds the ideal gas and three modes for each atom that comes or goes, and no other change in the film's vibrations or edges. To see whether the glass itself had relaxed, each full shell's form was undone, with any missing O put back in the best of up to 25 holes. A form one hop away wasn't, and may include such a gain. It's the end of one of the lowest few hops, and others may end lower. In, Ga and Zn count as bonded to O within 2.65, 2.35 and 2.5 Å, and to H within 2.45, 2.2 and 2.25. A bond to O is broken or made if it passes that by 0.15 Å on both sides. Coordinates are in Å from the O, the vacant site, the H or the middle of two H.", "film's_making": "The film is modelled by 7 cubic, periodic and stoichiometric cells of 177 atoms, with no surface and no hydrogen of their own. A learned potential cooled each from a melt, at 30 K/ps from 1,900 to 700 K, at no pressure. Most compositions were cooled more slowly, but those like this one then tend to crystallise. 1 more of this film's cells was dropped for beginning to crystallise. r²SCAN relaxed the cells to zero pressure, though a cube keeps a shear stress of about 1 GPa, and aged them: it put a vacancy (neutral, and +2) or a proton at each O, or a hydride beside each metal atom, relaxed, undid that and relaxed again, and kept any form that was over 0.04 eV lower with no O–O or metal–metal bond. A wider search can still find lower ones. A sputtered or ALD film isn't made so, and its structure may differ.", "known_errors": "At 34 sites r²SCAN's search was repeated with twice the effort and another seed. Of their 60 forms, 49 kept their energy within 0.05 eV. Seven came out lower, by up to 0.4 eV (about 30% of r²SCAN's gap), and four higher, by up to 0.75. Forms in five compositions were relaxed again in cells eight times as large, in r²SCAN at the lower cutoff and with no new search. Some bare vacancies then gave their electrons to the band, and fell by 0.4 to 1.5 eV (30% of r²SCAN's gap or more), so the small cell can hold forms that a film wouldn't. They were all three neutral ones whose filled level lay within 0.3 eV of the conduction edge, three of 13 from there to 0.7, and seven of nine at +1 within 0.6, but none of 13 deeper forms. With electrons kept at the defect, 39 levels moved by 0.05 eV (root mean square; 4% of that gap), and 81 formation energies by 0.06, but 20 others, in which more than five atoms move over 0.5 Å, by 0.18 (15%). At the same structures, 16 r²SCAN levels differed in VASP by 0.04 eV, and 40 formation energies by 0.07 (root mean squares; 3 and 5% of the gap). From each method's conduction edge, 29 levels lay on average 0.57 eV higher in r²SCAN than in the RPA with G₀W₀'s edge, and 0.40 higher in HSE06 (19 and 14% of G₀W₀'s gap). DD-PBE0's and HISS's differed from the RPA's by 2 and 5% of it (root mean squares), though their gaps are 17% wider. Those tests were made before the hydroxyl was searched at −1. With about twice the starts its energy stayed within 0.05 eV at 17 of 24 sites, fell at six, by up to 0.3 eV (about 25% of r²SCAN's gap), and rose at one, by 0.4. A site then also starts from the whole cell's other minima, which lowered about one in eight, by a median of 0.3 eV and up to 1.2. Others may be missed by as much. In cells eight times as large, 20 forms with two electrons trapped beside one H were relaxed again too. Five of the nine whose filled level lay over r²SCAN's conduction edge or within 0.3 eV of it gave them to the band, but none of 11 deeper ones. With their electrons kept, their levels moved by 0.05 eV (root mean square; 3% of r²SCAN's gap). With the hydroxyl, 13 r²SCAN levels differed in VASP by 0.02 eV (2% of the gap), and 11 lay on average 0.57 eV over the RPA's, HSE06's 0.36 over, DD-PBE0's 0.04 under and HISS's 0.06 over (19, 12, 1 and 2% of G₀W₀'s gap). The correction for images puts its whole charge at the H, which by a model of two point charges lowers its level by about 0.02 eV.", "lab_check": "We found no measured thermodynamic level or formation energy of this defect in an amorphous film, so those and their trends with composition are unchecked. r²SCAN and HSE06 make H a shallow donor in crystalline ZnO, In₂O₃ and β-Ga₂O₃, as H or muonium is observed to be, while DD-PBE0 and HISS put its (+1/−1) level 0.3 eV under β-Ga₂O₃'s conduction edge. In dense amorphous InGaZnO₄ each method makes the lowest H⁺ stabler than the lowest H⁻ up to the conduction edge, in all eight cells, and in HSE06 no neutral atom was stable at any of 58 sites, as measured carriers and muons imply. A hydroxyl beside two trapped electrons, which was searched after that check, is stabler than the cell's lowest H⁺ at the edge in one of them in DD-PBE0 and HISS, and in none in r²SCAN or HSE06. With no bar set, H⁻'s filled level there (at the 50 or so sites where it stood out from the valence band) was on average 27% shallower in HSE06 than a measured state that grows with H but may be OH's, and 3 to 6% deeper in HISS and DD-PBE0. Five of hydrogen's harmonic wavenumbers in crystalline ZnO and In₂O₃ were 5.3% from measured ones in r²SCAN (root mean square, with the stretches' anharmonicity taken out), which just misses our bar of 5%. HSE06's gap of amorphous InGaZnO₄ is 21% under measured ones, and DD-PBE0's and HISS's are 8 to 9% over.", "cell": {"atoms": "In60 Ga6 Zn6 O105", "side_Å": 13.35, "film's_density_g/cm³": 6.57}, "site": "cell 5, site 95, an O that was chosen at random, apart from its cell's others", "cell's_gap_eV": {"r²SCAN": 0.99, "HSE06": 2.01, "DD-PBE0": 2.7, "HISS": 2.91, "HSE06, relaxed": 2.12}, "calculated_static_permittivity_in_the_correction": 14.6, "charges": [{"charge": "+1", "starting_structures": "54, of which 9 went to another place or bonding", "hydrogen_is": "a hydroxyl", "hydrogen": [{"nearest_O_Å": 0.979, "next_O_Å": 1.94, "between_those_O_Å": 2.85, "nearest_O's_metals": "In at 2.14 Å (6 O), In at 2.18 Å (6 O)", "Bader_charge_e": 0.6}], "from_the_chosen_site_Å": 2.79, "film's_change": {"furthest_move": "In by 2.52 Å", "move_over_0.5_Å": "3 In, 1 Zn and 3 O", "bonds_broken": "10 In–O and 1 Zn–O", "bonds_made": "9 In–O and 1 Zn–O"}, "atoms_within_3.5_Å_xyz": "H 0.00 0.00 0.00; O 0.70 0.46 0.51; O -1.60 -0.03 -1.09; In 1.39 1.93 -0.88; O -1.95 -0.58 1.66; In 2.12 -1.02 1.23; O 1.12 -2.47 0.06; In -2.51 1.08 0.44; O 1.78 0.05 -2.26; In -0.74 -2.70 1.42; O -0.37 2.47 -1.95; In 0.16 -0.91 -3.29; O 0.43 -1.70 2.98; O -1.56 -3.07 -0.42", "H's_wavenumbers_cm⁻¹": [3476, 1030, 818], "formation_energy_eV": {"r²SCAN": -1.6, "HSE06": -1.55, "DD-PBE0": -1.26, "HISS": -1.36, "HSE06, relaxed": -1.53}, "of_which_the_images'_correction_in_r²SCAN_eV": 0.07}, {"charge": "0", "searched_without": "any start from the hydroxyl beside trapped electrons, which with one electron may be a form too, and the lowest", "starting_structures": "2, of which 1 gave electrons to the conduction band", "hydrogen_is": "H on metal", "hydrogen": [{"nearest_O_Å": 2.237, "its_metals": "Zn at 1.83 Å (5 O), In at 2.44 Å (5 O)", "Bader_charge_e": -0.13}], "from_the_chosen_site_Å": 3.22, "film's_change": {"furthest_move": "O by 0.96 Å", "move_over_0.5_Å": "1 O and 1 In", "bonds_broken": "1 In–O", "bonds_made": "1 In–O"}, "formation_energy_eV": {"r²SCAN": 2.32, "HSE06": 2.59, "DD-PBE0": 2.58, "HISS": 2.72, "HSE06, relaxed": 2.56}}, {"charge": "−1", "searched_as": "H⁻ on metal", "starting_structures": "45, of which 7 went to another place or bonding and 17 gave electrons to the conduction band", "hydrogen_is": "H on metal", "hydrogen": [{"nearest_O_Å": 2.435, "its_metals": "Zn at 1.85 Å (5 O), Ga at 1.97 Å (4 O), In at 2.08 Å (5 O)", "Bader_charge_e": -0.51}], "from_the_chosen_site_Å": 2.65, "film's_change": {"furthest_move": "O by 1.14 Å", "move_over_0.5_Å": "2 O and 1 In", "bonds_broken": "1 In–O", "bonds_made": "2 In–O"}, "atoms_within_3.5_Å_xyz": "H 0.00 0.00 0.00; Zn 1.78 -0.14 0.50; Ga -0.07 -1.30 -1.48; In -1.55 -0.75 1.17; O -0.83 0.27 -2.27; O 0.35 -1.15 2.17; O 1.81 -1.34 -1.18; O -1.04 -2.42 -0.34; O 2.20 1.38 -0.91; O -1.67 1.18 1.99; O -3.07 -0.06 -0.14; In -2.39 1.47 -1.36; In 0.74 1.99 -2.29; O 2.18 1.17 1.99; Ga 1.08 0.17 3.21", "H's_wavenumbers_cm⁻¹": [1122, 1014, 829], "highest_filled_Kohn–Sham_level_with_over_8%_on_H,_where_near_or_over_the_valence_edge_eV": {"r²SCAN": -0.91, "HSE06": -1.71, "DD-PBE0": -2.39, "HISS": -2.5, "HSE06, relaxed": -1.76}, "formation_energy_eV": {"r²SCAN": 1.64, "HSE06": 1.54, "DD-PBE0": 1.24, "HISS": 1.19, "HSE06, relaxed": 1.48}, "of_which_the_images'_correction_in_r²SCAN_eV": 0.1, "to_add_for_a_free_energy_eV": {"for its H, against 0.05 bar of H₂": {"100 °C": 0.3}}}, {"charge": "−1", "searched_as": "a hydroxyl beside two trapped electrons", "starting_structures": "98, of which 79 gave electrons to the conduction band, 6 went to another place or bonding and 4 trapped their charge elsewhere in the film", "hydrogen_is": "a hydroxyl", "hydrogen": [{"nearest_O_Å": 0.992, "next_O_Å": 1.73, "between_those_O_Å": 2.7, "nearest_O's_metals": "In at 2.19 Å (6 O), In at 2.20 Å (4 O)", "Bader_charge_e": 0.61}], "trapped_electrons": {"of_the_highest_filled_level": "In with 4 O has 19% (and gains 0.72 e), In with 4 O has 12% (and gains 0.38 e)", "closest_of_those_metals": "In–In at 2.88 Å, against 3.66 in the perfect film"}, "from_the_chosen_site_Å": 3.4, "film's_change": {"furthest_move": "O by 3.78 Å", "move_over_0.5_Å": "2 O and 2 In", "bonds_broken": "4 In–O and 1 Zn–O", "bonds_made": "2 In–O"}, "atoms_within_3.5_Å_xyz": "H 0.00 0.00 0.00; O 0.44 0.86 -0.23; O -1.08 -1.24 0.53; O -1.53 -0.19 -2.02; In 0.41 2.17 1.52; In 2.25 0.66 -1.46; In -2.06 1.61 -1.06; O 2.63 -1.07 -0.26; In -1.53 -2.16 -1.35; O -0.51 0.81 2.85; In 0.02 -2.65 1.50; In -2.09 -0.31 2.20; O -2.73 1.12 0.79; Ga 2.74 -0.71 1.49; O 0.42 -3.12 -0.81; O 2.26 0.94 2.16; O -0.78 3.22 -0.20", "H's_wavenumbers_cm⁻¹": [3176, 1089, 899], "trapped_electrons'_Kohn–Sham_level_eV": {"r²SCAN": -0.55, "HSE06": -1.15, "DD-PBE0": -1.81, "HISS": -1.74, "HSE06, relaxed": -1.22}, "formation_energy_eV": {"r²SCAN": 1.06, "HSE06": 0.81, "DD-PBE0": 0.5, "HISS": 0.47, "HSE06, relaxed": 0.76}, "of_which_the_images'_correction_in_r²SCAN_eV": 0.08, "to_add_for_a_free_energy_eV": {"for its H, against 0.05 bar of H₂": {"100 °C": 0.44}}, "relaxed_at_+1,_in_r²SCAN_at_the_lower_cutoff": {"over_the_form_given_at_+1_eV": 2.04, "film's_furthest_atom_from_its_first_place_Å": 4.11}}], "level_(+1/−1)_from_the_conduction_edge_eV": {"r²SCAN": 1.33, "HSE06": 1.18, "DD-PBE0": 0.88, "HISS": 0.91, "HSE06, relaxed": 1.14}, "that_level_with_each_form_at_−1_eV": {"searched as H⁻ on metal": {"r²SCAN": 1.62, "HSE06": 1.54, "DD-PBE0": 1.25, "HISS": 1.27, "HSE06, relaxed": 1.51}, "searched as a hydroxyl beside two trapped electrons": {"r²SCAN": 1.33, "HSE06": 1.18, "DD-PBE0": 0.88, "HISS": 0.91, "HSE06, relaxed": 1.14}}, "stable_charge_at_the_conduction_edge,_before_any_hop": {"r²SCAN": "+1", "HSE06": "+1", "DD-PBE0": "+1", "HISS": "+1", "HSE06, relaxed": "+1"}, "those_methods_agree_on_it": true, "notes": ["In the second form at −1, a start whose charge was trapped further off, and so doesn't count as this defect's, lay 1.0 eV lower in the search.", "In the second form at −1, the film doesn't go back once the defect is undone, but in r²SCAN stays 0.33 eV over where it began."], "note_on_the_runs": "A run of rough relaxations has up to four, with the time of all and the steps of the longest.", "run_times": ["rough r²SCAN relaxations of a search, in our DFT code, 29 runs (177 to 178 atoms): 34 to 571 s each on 8 vCPUs (AMD EPYC, Intel Xeon).", "relaxations with a learned potential, and not DFT, 2 runs (178 atoms): 7 to 8 s each on one shared H100.", "rough r²SCAN relaxations of a search, in our DFT code, 32 runs (177 to 178 atoms): 103 to 2,375 s each on 4 vCPUs (AMD EPYC, Intel Xeon).", "r²SCAN relaxation and single point, in our DFT code, 6 runs (177 to 178 atoms): 174 to 559 s each on 8 vCPUs (AMD EPYC, Intel Xeon).", "single points in HSE06, DD-PBE0, HISS, with the search for lower states, in our DFT code, 4 runs (178 atoms): 44 to 100 s each on one H100.", "HSE06 relaxation and single point, in our DFT code, 4 runs (178 atoms): 24 to 58 s each on one H100.", "r²SCAN force constants by finite differences, in our DFT code, 3 runs (178 atoms): 495 to 717 s each on 8 vCPUs (AMD EPYC, Intel Xeon).", "the molecule H₂ in each method, in our DFT code (2 atoms): 65 s on one H200.", "r²SCAN relaxation and single point, in our DFT code (177 atoms): 12 s on one H200.", "single points in HSE06, DD-PBE0, HISS, with the search for lower states, in our DFT code (177 atoms): 42 s on one H200.", "HSE06 relaxation and single point, in our DFT code (177 atoms): 22 s on one H200.", "single points in r²SCAN, HSE06, DD-PBE0, HISS, with the search for lower states, in our DFT code (177 atoms): 136 s on one H200.", "single points in HSE06, with the search for lower states, in our DFT code (177 atoms): 42 s on one H200."]}